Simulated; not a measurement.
{"formula": "CaN2Br2", "space_group": "C2/m", "property": "band gap", "method": {"name": "HSE06, without phonons or spin–orbit coupling, but for the values that name the coupling", "program": "dft"}, "notes": ["The change that spin–orbit coupling makes to the gap is from HSE06 made self-consistent with it.", "Coordinates of k are in the reciprocal axes of the conventional cell."], "values": {"band_gap_eV": 6.3, "gap_type": "indirect", "valence_top_at": "zone-boundary point k = (0, 0, 0.5)", "conduction_bottom_at": "zone-boundary point k = (0.5, 0.5, 0)", "least_direct_gap_eV": 6.62, "least_direct_gap_at": "Γ", "band_gap_with_spin_orbit_eV": 6.12, "valence_top_with_spin_orbit_at": "Γ", "least_direct_gap_with_spin_orbit_eV": 6.44}, "structure": {"cell": {"a": 7.282, "b": 4.215, "c": 9.461, "beta": 99.42}, "sites": [["Ca", "2a", 0, 0, 0], ["N", "4i", 0.0582, 0, 0.47], ["Br", "4i", 0.3691, 0, 0.1679]], "relaxed_in": "r²SCAN+rVV10", "starting_structure": "a calculated one from the Alexandria database"}, "ground_state": {"method": "r²SCAN+rVV10", "program": "dft", "energy_above_hull_meV_per_atom": 9, "band_gap_eV": 5.43, "magnetic_order": "none"}, "notes_on_the_results": {"on_the_method": {"known_error": "In our tests on 19 halides to which it gave over 6 eV, HSE06 was 2 eV narrower than the measured gap on average."}}, "run_times": {"this_property": ["HSE06 single point with band energies (5 atoms, 36 k-points, bands at 8 k-points): 4 s on 16 vCPUs (AMD EPYC).", "r²SCAN+SOC single point with band energies (5 atoms, 50 k-points, with a search for the band edges over many further k-points): 6 s on 16 vCPUs (Intel Xeon).", "HSE06+SOC single point with band energies (5 atoms, 36 k-points, bands at 2 k-points): 28 s on 16 vCPUs (Intel Xeon).", "r²SCAN single point, 2 runs (5 atoms): 6 s (72 k-points) and 13 s (300 k-points) on 4 vCPUs (Intel Xeon).", "r²SCAN single point with band energies, 3 runs (5 atoms, 72 k-points): from 7 s (bands at 26 k-points) to 17 s (bands at 133 k-points) on 4 vCPUs (Intel Xeon), summing to 34 s.", "Together these used 14 vCPU-minutes."]}}